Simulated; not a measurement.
{"formula": "NaCoNp2S4", "space_group": "Cmcm", "property": "altermagnetism and spin splitting", "method": {"name": "r²SCAN", "program": "dft", "known_error": "Its classing of a given order agreed with a second analysis for all 137 antiferromagnets in our tests, so it is as sure as the calculated order and structure."}, "notes": ["In the calculated order, spins are opposed in all of the Co–Np pairs at 3.30 Å and in none of the Co–Co pairs at 3.97 Å. The real crystal's pattern can be another.", "The values leave out spin–orbit coupling.", "The remaining notes are on the crystal's structure and ground state.", "A partly filled 5f shell has several states in r²SCAN, and a calculation can end in one that is up to 0.1 eV per atom above the lowest, with another gap and another ranking of the magnetic orders.", "The moments on neptunium are the spins alone, without the orbital moment, which opposes the spin and is usually as large or larger. The real moments on neptunium, and their order, may be quite different, or they may vanish.", "r²SCAN puts the filled 5f levels of neptunium too high and the empty ones too low, so the real gap may be much wider than r²SCAN's. Spin–orbit coupling, which is left out, splits the 5f bands of neptunium, and may change the band gap markedly.", "r²SCAN can choose the wrong magnetic order, or give one to a crystal that really has none.", "r²SCAN puts the magnetic metals Cr, Fe and Co too low in energy beside many of their compounds, so this crystal's energy above the hull may be too high."], "values": {"is_altermagnet": false, "largest_spin_moment_within_a_sphere_μB": 3.59}, "structure": {"cell": {"a": 3.966, "b": 13.394, "c": 13.922}, "sites": [["Na", "4c", 0, 0.0963, 0.25], ["Co", "4c", 0, 0.8273, 0.25], ["Np", "8f", 0, 0.365, 0.0639], ["S", "4a", 0, 0, 0], ["S", "4c", 0, 0.4339, 0.25], ["S", "8f", 0, 0.27, 0.6177]], "relaxed_in": "r²SCAN", "starting_structure": "a calculated one from the Alexandria database"}, "ground_state": {"method": "r²SCAN", "program": "dft", "energy_above_hull_meV_per_atom": 85, "magnetic_order": "antiferromagnetic"}, "notes_on_the_results": {"notes": ["It isn't an altermagnet, since a translation takes one spin's atoms to the other's, which makes the two spins' bands the same at every k-point. None of the orders that were searched is one."]}}